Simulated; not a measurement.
{"formula": "CoPt3O8", "space_group": "R-3m", "property": "dielectric response", "method": {"name": "r²SCAN+rVV10 finite displacements for the vibrations and the Born charges, by forces and Berry phases, and HSE06 perturbation theory for the electronic permittivity, at 0 K, in its magnetic order", "program": "dft", "known_error": "In our tests of this method on magnetic insulators in which HSE06 gave a value, most of them with a U, the electronic permittivity was typically 5% from the measured one (12 crystals, whose mean errors reached 10%), and the static one typically 7% (15, many measured at room temperature, whose mean errors reached 21%), but no tested crystal was made of layers or chains."}, "notes": ["Perturbation theory here doesn't take r²SCAN with spin, so the electronic permittivity is HSE06's, on the same structure.", "The indices and the reflectance, at normal incidence, hold well below the gap and above the vibrations, and the polarisability is by Clausius and Mossotti's relation. A single permittivity is a mean over directions, and the single index and the reflectance follow from the mean electronic permittivity. The principal indices are listed lowest first, and the birefringence is their spread.", "Tensors have x along a and y in the plane of a and b, and a Born tensor is that of the atom at its site's listed position, with a row for each direction of the field. An element's sites are numbered in the structure's order.", "The listed frequencies are harmonic, at Γ and transverse, with each degenerate set given once. Stability away from Γ wasn't calculated.", "The values leave out spin–orbit coupling.", "The remaining notes are on the crystal's structure and ground state.", "Without a U, the gap in r²SCAN+rVV10 of a compound with moments on an open d shell can be several times too narrow.", "r²SCAN+rVV10 can choose the wrong magnetic order, or give one to a crystal that really has none."], "caution": "Some of these results are doubtful; see the notes after them.", "values": {"static_permittivity": 10.3, "electronic_permittivity": 7.34, "ionic_permittivity": 2.92, "refractive_index": 2.71, "principal_refractive_indices": [1.774, 3.072, 3.072], "birefringence": 1.298, "reflectance_below_the_gap": 0.212, "electronic_polarisability_Å3_per_formula_unit": 22.1, "static_permittivity_tensor": [[13.7, 0, 0], [0, 13.7, 0], [0, 0, 3.38]], "electronic_permittivity_tensor": [[9.43, 0, 0], [0, 9.43, 0], [0, 0, 3.15]], "born_charges_e": [{"site": "Co", "mean": 3.56, "tensor": [[4.69, 0, 0], [0, 4.69, 0], [0, 0, 1.29]]}, {"site": "Pt", "mean": 3.35, "tensor": [[4.89, 0, 0], [0, 4.09, 0.57], [0, 0.09, 1.07]]}, {"site": "O1", "mean": -1.82, "tensor": [[-2.47, 0, 0], [0, -2.47, 0], [0, 0, -0.51]]}, {"site": "O2", "mean": -1.66, "tensor": [[-2.41, 0.36, -0.77], [0.36, -1.99, 0.45], [0.05, -0.03, -0.58]]}], "infrared_active_frequencies_cm-1": [143, 210, 228, 300, 372, 491, 522, 557, 582, 588, 591, 620], "permittivity_that_each_adds": [0.02, 0.0, 0.02, 0.0, 0.02, 0.01, 1.71, 0.06, 0.06, 0.57, 0.44, 0.0], "other_optical_frequencies_cm-1": [191, 373, 461, 513, 543, 547, 566, 575, 580, 620], "highest_polar_longitudinal_frequency_cm-1": 670}, "structure": {"cell": {"a": 6.081, "c": 12.753}, "sites": [["Co", "3a", 0, 0, 0], ["Pt", "9e", 0.5, 0, 0], ["O", "6c", 0, 0, 0.2574], ["O", "18h", 0.1587, 0.8413, 0.0718]], "relaxed_in": "r²SCAN+rVV10", "starting_structure": "a calculated one from the Alexandria database"}, "ground_state": {"method": "r²SCAN+rVV10", "program": "dft", "energy_above_hull_meV_per_atom": 98, "magnetic_order": "antiferromagnetic", "kind_of_order_is_decided_in_this_method": false}, "notes_on_the_results": {"notes": ["Of the 2.92 that the ions add to the mean permittivity, 1.71 comes from the vibration at 522 cm⁻¹ (kinetic energy 85% O and 12% Co), 0.57 from that at 588 cm⁻¹ (91% O) and 0.44 from that at 591 cm⁻¹ (93% O). The polar vibrations' mean frequency, weighted by what each adds and taken over inverse squares, is 545 cm⁻¹. That leaves out those under 522 cm⁻¹, which together add only 0.08.", "The lowest optical vibration's kinetic energy is 92% Pt, and the highest one's 100% O.", "Where the gap without exact exchange is narrow or closed, as it is here, HSE06's electronic permittivity can be far off.", "The structure's symmetry forbids piezoelectricity.", "For comparison, the crystal was relaxed again and calculated wholly in PBEsol, with a U of 3.32 eV on Co, without dispersion forces. Its volume there is 10.3% larger. Its gap on the k-mesh is then 0.64 eV. That gives a mean electronic permittivity of 9.85 and a static one of 12.1, with the lowest vibration at 143 cm⁻¹. That relaxation, and any run in PBEsol with phonons or Berry phases, count in this record's times, but not in its values.", "The remaining notes are on the crystal's structure and ground state.", "The magnetic order is undecided, since the lowest states are too close to rank with confidence."]}, "run_times": {"this_property": ["r²SCAN+rVV10 finite-difference Γ-point phonons with their ground state (24 atoms, 196 k-points, spin-polarised): 9.0 min on 16 vCPUs (AMD EPYC).", "r²SCAN+rVV10 single point with Berry-phase polarisation, 10 runs (24 atoms, 6×6×6 k-mesh, spin-polarised): 15 s to 2.1 min each on 16 vCPUs (AMD EPYC), summing to 12 min.", "HSE06 single point (24 atoms, 36 k-points, spin-polarised): 36 s on 16 vCPUs (AMD EPYC).", "HSE06 DFPT permittivity and Born charges with their ground state (24 atoms, 36 k-points, further k-points of its own for the field's response, spin-polarised): 5.5 min on 32 vCPUs (AMD EPYC).", "PBEsol+U single point, 4 runs (24 atoms, spin-polarised): from 6 s to 11 s (both of those: 32 k-points) on 4 vCPUs (AMD EPYC), summing to 31 s.", "PBEsol+U single point (24 atoms, 200 k-points, spin-polarised): 11 s on 16 vCPUs (AMD EPYC).", "PBEsol+U search for the lowest filling of the orbitals, 2 runs (24 atoms, 16 k-points, spin-polarised, light settings): 10 to 27 s each on 4 vCPUs (AMD EPYC).", "PBEsol+U relaxation, 3 runs (24 atoms, spin-polarised): from 9 s (64 k-points, 2 steps) to 25 s (108 k-points, 9 steps) on 16 vCPUs (AMD EPYC), summing to 50 s.", "PBEsol+U single point with band energies, 2 runs (24 atoms, 196 k-points, spin-polarised): 16 s (bands at 41 k-points) and 22 s (bands at 50 k-points) on 16 vCPUs (AMD EPYC).", "PBEsol+U DFPT Γ-point phonons, permittivity and Born charges with their ground state (24 atoms, 196 k-points, further k-points of its own for the field's response, spin-polarised): 5.4 min on 16 vCPUs (AMD EPYC).", "Together these used 11 vCPU-hours."]}}